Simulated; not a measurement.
{"formula": "NiAuZn2", "space_group": "I4/mmm", "property": "relaxed structure and formation energy", "method": {"name": "r²SCAN", "program": "our DFT code", "known_error": "On alloys and other crystals with few anions or none in our tests, it missed measured formation enthalpies by 0.05 eV per atom and volumes by 1.5% on average. Its competing phases and elements may have used any of our builds. Put on one zero, their energies agreed within 0.13 meV per atom in nine of ten, but about one magnetic run in fifty ended in another state."}, "notes": ["A learned potential took the relaxation's first steps, and DFT finished it. No distortion of lower symmetry was looked for, except any that an order of spins or orbitals brings, so the crystal may be unstable against one.", "The values with spin–orbit coupling rest on a further run, with no atom moved. All the others leave it out. In our tests on six compounds, our DFT code and VASP differed by 0.01 eV per atom on average in the coupling's effect on the formation energy.", "The hull is built from a list of measured and predicted phases of these elements, in the same method. Most of those were relaxed by a learned potential and then loosely by DFT, which in a few left the potential's cell as it was.", "In our tests the cohesive energies of 22 transition metals missed by 0.4 eV per atom on average, and a compound carries its elements' errors in proportion.", "The states at the Fermi level are averaged over about 0.1 eV.", "The formation energy is relative to ferromagnetic fcc Ni, fcc Au and hcp Zn."], "structure": {"cell": {"a": 3.832, "c": 7.389}, "sites": [["Ni", "2a", 0, 0, 0], ["Au", "2b", 0, 0, 0.5], ["Zn", "4d", 0, 0.5, 0.25]], "relaxed_in": "r²SCAN", "before_relaxation": {"source": "a calculated one from the Alexandria database", "space_group": "I4/mmm", "cell": {"a": 3.939, "c": 7.307}, "sites": [["Ni", "2a", 0, 0, 0], ["Au", "2b", 0, 0, 0.5], ["Zn", "4d", 0, 0.5, 0.25]]}}, "values": {"formation_energy_eV_per_atom": -0.207, "energy_above_hull_meV_per_atom": 36, "cohesive_energy_eV_per_atom": 2.96, "band_gap_eV": 0.0, "states_at_fermi_level_per_eV_per_atom": 0.32, "unenhanced_sommerfeld_coefficient_mJ_per_K2_per_mol_of_atoms": 0.76, "density_g_per_cm3": 11.83, "volume_Å3_per_atom": 13.56, "magnetic_order": "none", "formation_energy_with_spin_orbit_eV_per_atom": -0.222, "band_gap_with_spin_orbit_eV": 0.0, "states_at_fermi_level_with_spin_orbit_per_eV_per_atom": 0.31, "dimensions_of_bonding": 3, "is_polar": false, "nearest_neighbours_Å": {"Au–Zn": 2.66, "Ni–Zn": 2.66}, "neighbours": {"Ni": "8 Zn at 2.66 Å and 4 Au at 2.71 Å [cuboctahedron]", "Au": "8 Zn at 2.66 Å and 4 Ni at 2.71 Å [cuboctahedron]", "Zn": "4 Ni at 2.66 Å, 4 Au at 2.66 Å and 4 Zn at 2.71 Å [cuboctahedron]"}, "shortest_distances_of_other_pairs_Å": {"Ni–Ni": 3.83, "Au–Au": 3.83}, "lowest_mixture_of_other_formulas": [{"formula": "NiZn", "space_group": "P4/mmm", "share_of_atoms": 0.5, "formation_energy_eV_per_atom": -0.254, "structure_is_from": "the Materials Project"}, {"formula": "AuZn", "space_group": "P2_13", "share_of_atoms": 0.5, "formation_energy_eV_per_atom": -0.232, "structure_is_by_analogy": true}], "energy_above_that_mixture_meV_per_atom": 36}, "notes_on_the_results": {"notes": ["The AuZn in the mixture lies 10 meV per atom below a measured form, which is in space group Pm-3m (COD 1510322).", "Another structure of this formula, one built by analogy in space group Fm-3m, lies 30 meV per atom above the crystal.", "No lower state came from starting with parallel or opposed spins."]}, "run_times": {"relaxation_and_ground_state": ["The learned potential PET-OMat, first guess at the structure, which DFT may not use (4 atoms): 12 s on 4 vCPUs (AMD EPYC).", "Our DFT code, r²SCAN single point, 8 runs: from 4 s (4 atoms, 600 k-points, light settings) to 16 s (8 atoms, 300 k-points, spin-polarised, light settings) on 4 vCPUs (AMD EPYC), summing to 73 s.", "Our DFT code, r²SCAN relaxation (4 atoms, 800 k-points, 5 steps): 10 s on 4 vCPUs (AMD EPYC).", "Our DFT code, r²SCAN relaxation (4 atoms, 3,888 k-points, 6 steps): 13 s on 16 vCPUs (AMD EPYC).", "Our DFT code, r²SCAN single point with band energies (4 atoms, 800 k-points, bands at 336 k-points): 11 s on 4 vCPUs (AMD EPYC).", "Our DFT code, r²SCAN single point with density of states (4 atoms, 15×15×15 k-mesh): 22 s on 4 vCPUs (AMD EPYC).", "Our DFT code, r²SCAN+SOC single point with density of states (4 atoms, 15×15×15 k-mesh): 18 s on 16 vCPUs (AMD EPYC).", "Together these used 17 vCPU-minutes."]}}